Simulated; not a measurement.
{"material": "amorphous Si₆₀Mg₄₀ oxynitride with 46% N", "nominal_atomic_percent": {"Mg": 17.39, "N": 26.01, "O": 30.53, "Si": 26.08}, "how_its_cells_were_made": "The learned potential PET-MAD-S 1.6 cooled 6 melts of about 100 atoms (starting temperature 3700 to 3900 K) at 82 to 86 K/ps, with its pressure corrected to DFT's, to 45% of their starting temperature, and then to 300 K in a few ps. VASP, in r²SCAN+rVV10 without spin, then relaxed each glass's atoms and volume at 0 K. Springs kept the hot anions from pairing. So fast a quench leaves more disorder than a real glass has, and the composition may really crystallise or unmix.", "cell": "Number 3 of 6. One cell's values scatter about the glass's.", "atoms_in_the_cell": {"Mg": 17, "N": 26, "O": 30, "Si": 26}, "structure": {"method": "A learned potential's quench, last relaxed in r²SCAN+rVV10 by our DFT code.", "cubic_cell_side_angstrom": 10.424, "positions_angstrom": {"Mg": [[10.31, 2.84, 8.8], [7.44, 3.24, 0.1], [5.36, 8.29, 6.27], [2.63, 4.52, 2.73], [8.56, 3.49, 5.5], [5.17, 9.94, 9.46], [4.42, 2.95, 10.11], [2.83, 10.13, 1.97], [0.21, 5.09, 6.82], [2.49, 6.82, 5.33], [8.13, 6.43, 5.46], [0.62, 10.39, 9.42], [7.19, 0.54, 4.99], [9.13, 6.26, 10.22], [10.15, 8.57, 1.4], [8.76, 0.34, 7.72], [5.29, 5.36, 6.07]], "N": [[9.18, 3.89, 7.55], [8.73, 10.41, 3.58], [7.56, 2.45, 3.98], [6.87, 6.31, 3.66], [2.09, 8.64, 6.15], [6.94, 10.22, 0.95], [5.17, 1.49, 8.6], [5.37, 0.97, 3.14], [3.29, 6.9, 10.28], [2.57, 0.63, 7.73], [9.34, 7.43, 3.77], [8.92, 2.16, 1.58], [5.08, 6.51, 7.9], [4.1, 3.88, 6.38], [4.43, 1.29, 5.64], [9.31, 5.27, 2.44], [4.44, 9.47, 7.61], [5.99, 2.53, 1.31], [7.99, 1.47, 9.42], [7.26, 7.91, 7.04], [2.53, 3.09, 4.15], [1.46, 3.17, 7.28], [5.42, 7.82, 1.82], [3.27, 9.72, 3.85], [8.18, 7.54, 1.22], [1.35, 0.87, 5.3]], "O": [[9.15, 4.26, 0.03], [7.36, 1.4, 6.84], [4.13, 5.89, 2.5], [0.04, 1.07, 7.8], [7.15, 4.95, 6.35], [5.21, 5.48, 0.05], [3.1, 3.14, 1.09], [0.72, 9.18, 3.85], [9.66, 10.18, 0.45], [4.57, 6.9, 4.85], [1.47, 6.0, 3.71], [5.86, 9.54, 4.92], [1.55, 1.31, 2.38], [3.41, 4.45, 8.87], [0.8, 3.73, 1.68], [1.71, 8.94, 0.98], [7.64, 5.98, 8.88], [9.2, 9.29, 5.89], [6.33, 8.21, 9.73], [4.3, 0.21, 0.71], [5.12, 3.55, 3.98], [1.05, 1.85, 10.2], [9.34, 9.06, 8.48], [2.11, 5.7, 6.91], [0.44, 7.04, 10.42], [10.17, 2.45, 3.93], [9.73, 5.05, 5.02], [9.67, 6.83, 6.86], [1.88, 8.74, 8.88], [6.68, 3.6, 8.62]], "Si": [[5.32, 6.83, 3.37], [4.48, 6.6, 1.04], [8.4, 0.74, 0.48], [6.8, 8.47, 0.93], [8.96, 8.21, 7.18], [1.34, 1.96, 3.99], [4.64, 0.07, 4.39], [10.29, 5.89, 3.77], [1.92, 9.71, 4.86], [2.72, 9.31, 7.54], [9.6, 3.82, 1.53], [8.88, 1.63, 3.24], [8.19, 6.63, 2.67], [5.61, 0.82, 1.48], [7.76, 4.62, 7.84], [9.56, 9.13, 4.28], [1.84, 7.81, 10.24], [4.24, 0.79, 7.31], [6.77, 1.93, 8.28], [6.08, 2.56, 3.11], [1.67, 2.42, 1.12], [4.19, 5.86, 9.16], [6.56, 7.19, 8.39], [3.96, 2.91, 5.04], [2.75, 4.23, 7.28], [1.37, 1.52, 6.93]]}}, "density": {"method": "The volume that VASP's r²SCAN+rVV10 gave after the learned potential's quench.", "known_error": "It was 4% from the measured density (root mean square) in 45 oxide glasses and dense films.", "g_per_cm3": 2.91}, "thermal_conductivity": {"method": "Calculated by the harmonic theory of Allen and Feldman, in r²SCAN+rVV10 without spin, by our plane-wave PAW DFT code. That relaxed the cell's atoms again at its volume, to 0.003 eV/Å, and found its force constants by perturbation theory, at 500 eV and Γ. They were interpolated to 4×4×4 wavevectors, with the long-ranged forces of the Born charges. A mode's diffusivity sums its couplings to the others by the heat flux, and we gave that sum's delta function a Gaussian's standard deviation of 1.5 meV, which is four spacings of the lower half of the modes. The modes have Bose–Einstein statistics, and the structure is frozen at every temperature. Anharmonicity, the long free paths of sound waves, any electrons' heat and a film's interfaces are left out.", "known_error": "It usually reads low, and it failed its check on films. For about 55 bulk oxide glasses at room temperature, it gave a median 0.8 of the measured value, and 0.65 to 1.1 for eight in ten. About a quarter of those were measured as diffusivities, which we multiplied by our own heat capacities. For 19 oxide and nitride films the median was 0.8 too, but that range was 0.5 to 1.6, and it predicted the changes between one laboratory's films no better than assuming none. In–Zn and In–Ga–Zn oxides read 0.45 to 0.75, and no oxide of Hf or Zr could be checked. Other temperatures are nearly unchecked, and the cold values can be much lower still, as Si₃N₄'s was at 100 K.", "at_300_k_w_per_m_k": 1.2, "along_x_y_and_z_at_300_k_w_per_m_k": [1.25, 1.06, 1.28], "by_temperature_w_per_m_k": {"100 K": 0.514, "150 K": 0.777, "200 K": 0.965, "250 K": 1.1, "300 K": 1.2, "400 K": 1.33, "500 K": 1.41, "600 K": 1.46}}, "dielectric_response": {"method": "Perturbation theory in r²SCAN+rVV10 by our DFT code, on a shifted 2×2×2 mesh, with the ions' part from the harmonic modes at Γ. One soft mode can dominate that part in a cell.", "known_error": "These weren't themselves checked against measurements. In 356 oxide cells both constants were a median 2% above those of a method in VASP, whose static constant erred by about 25% against measured oxides. That one was 1.6 to 1.8 times too high for five of nine films with much La or Zr, and only 0.4 to 0.6 of the four highest measured constants, those of Nb₂O₅, SrTa₂O₆, LaLuO₃ and a bismuth borate.", "electronic_dielectric_constant": 3.22, "static_dielectric_constant": 9.2, "mean_born_charges_e": {"Mg": 2.1, "N": -2.21, "O": -1.9, "Si": 3.04}}, "run_times": ["r²SCAN+rVV10 relaxation, perturbation theory with a field and Allen–Feldman sums in our DFT code (99 atoms): 392 s on 16 vCPUs (AMD EPYC)."]}